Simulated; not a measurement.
{"material": "amorphous Ti₀.₆La₀.₄O₁.₈ on 4H-SiC", "family": "amorphous insulators on GaN and silicon carbide", "design": {"channel": "4H-SiC", "host": "Ti", "guest": "La", "share": 0.4, "nitrogen": 0}, "what": "one periodic stack of amorphous Ti₀.₆La₀.₄O₁.₈ and 4H-SiC(0001), with two interfaces", "formula": "La14Ti21C120H24O75Si120", "method": "Quenched from the melt with the learned potential PET-MAD, and partly relaxed in r²SCAN with the channel's inner planes held. The barriers use this stack's line-up, HSE06 edges for the channel, and dielectric-dependent PBE0 edges for the vibrating glass. The channel is two mirrored halves, whose backs are capped with hydrogen and face each other across a gap.", "check_against_measurements": {"summary": "Barriers for holes were compared with 18 photoemission values from three groups, mostly of simple oxides on GaN. A change of insulator within one group's values was 0.63 eV off, against 1.03 eV for predicting no change, but among the metal oxides alone it was hardly better than predicting no change. Barriers for electrons failed the same check (1.6 eV off, no better than no change), and oxynitrides, the interface's own dipole and the other properties are unchecked.", "properties": {"barrier for holes": {"bar": "missed, with an error in a change of 0.63 eV, where 0.5 was allowed and predicting no change gives 1.03", "least_change_taken_as_resolved": "0.65 eV"}}, "failed": {"barrier for electrons": "an error in a change of 1.63 eV, against a bar of 0.50 and 1.60 for predicting no change"}}, "known_limit": "Against 12 measured cases on GaN and SiC, ten of this method's conduction edges were within about 0.8 eV, as often high as low. MgO's was about 3 eV too low, and that of an oxide of Al and Ti 1.5 eV too high. So a change in the barrier for electrons between insulators was no better than predicting none.", "caveats": ["By our own rule, a cell is partly crystallised if its cations' strongest Bragg peak is over half a perfect crystal's. Glassy ones have 0.15 to 0.4 of it, and some lie between.", "The hybrid's gaps of these glasses can miss those of real films by about 2 eV either way. Silica's is 9.9 eV against a measured 8.9 (Afanas'ev and Stesmans, 2000), and MgO's barriers on GaN are 2.3 eV for holes and 0.1 for electrons, against a measured 1.2 and 2.8 (Supardan and colleagues, 2019)."], "quench_ps": 13.8, "partly_crystallised": false, "strongest_bragg_peak_of_the_cations": 0.297, "barriers_ev": {"electrons": -0.53, "holes": 2.422}, "r2scan_gap_at_one_k_point_ev": 1.371, "largest_force_left_ev_angstrom": 0.219, "structure_from_learned_potential": {"lattice_angstrom": [[9.228, 5.328, 0.0], [-9.228, 5.328, 0.0], [0.0, 0.0, 45.41]], "sites_fractional": [["Si", 0.9982, 0.5001, 0.603], ["Si", 0.1662, 0.8386, 0.6051], ["Si", 0.9933, 0.9973, 0.6028], ["Si", 0.1713, 0.3361, 0.6052], ["Si", 0.3314, 0.6699, 0.6024], ["Si", 0.3399, 0.1675, 0.6041], ["Si", 0.4997, 0.5066, 0.6055], ["Si", 0.6644, 0.8385, 0.6033], ["Si", 0.5014, 0.0043, 0.6012], ["Si", 0.6648, 0.3359, 0.6016], ["Si", 0.8357, 0.6686, 0.6037], ["Si", 0.8318, 0.1689, 0.6041], ["C", 0.1639, 0.6695, 0.5902], ["C", 0.3332, 0.001, 0.5892], ["C", 0.1685, 0.1669, 0.5915], ["C", 0.3331, 0.5024, 0.5898], ["C", 0.4985, 0.8353, 0.589], ["C", 0.4993, 0.3384, 0.5901], ["C", 0.6675, 0.671, 0.5907], ["C", 0.8302, 0.0034, 0.5893], ["C", 0.6687, 0.171, 0.5884], ["C", 0.8327, 0.501, 0.589], ["C", 0.0001, 0.8348, 0.5893], ["C", 0.0019, 0.3334, 0.5908], ["Si", 0.1658, 0.6673, 0.5483], ["Si", 0.3326, 0.9999, 0.5479], ["Si", 0.1673, 0.1669, 0.5489], ["Si", 0.3332, 0.5, 0.5483], ["Si", 0.4998, 0.8333, 0.5476], ["Si", 0.4995, 0.3344, 0.5483], ["Si", 0.6667, 0.6674, 0.5487], ["Si", 0.8325, 0.0006, 0.5479], ["Si", 0.6674, 0.1676, 0.5474], ["Si", 0.8333, 0.5003, 0.5478], ["Si", 0.0002, 0.8334, 0.5482], ["Si", 0.0005, 0.3331, 0.5485], ["C", 0.1667, 0.5, 0.5343], ["C", 0.3333, 0.8333, 0.5343], ["C", 0.1667, 1.0, 0.5343], ["C", 0.3333, 0.3333, 0.5343], ["C", 0.5, 0.6667, 0.5343], ["C", 0.5, 0.1667, 0.5343], ["C", 0.6667, 0.5, 0.5343], ["C", 0.8333, 0.8333, 0.5343], ["C", 0.6667, 1.0, 0.5343], ["C", 0.8333, 0.3333, 0.5343], ["C", 0.0, 0.6667, 0.5343], ["C", 0.0, 0.1667, 0.5343], ["Si", 0.1667, 0.5, 0.4926], ["Si", 0.3333, 0.8333, 0.4926], ["Si", 0.1667, 1.0, 0.4926], ["Si", 0.3333, 0.3333, 0.4926], ["Si", 0.5, 0.6667, 0.4926], ["Si", 0.5, 0.1667, 0.4926], ["Si", 0.6667, 0.5, 0.4926], ["Si", 0.8333, 0.8333, 0.4926], ["Si", 0.6667, 1.0, 0.4926], ["Si", 0.8333, 0.3333, 0.4926], ["Si", 0.0, 0.6667, 0.4926], ["Si", 0.0, 0.1667, 0.4926], ["C", 0.1667, 0.6667, 0.4787], ["C", 0.3333, 0.0, 0.4787], ["C", 0.1667, 0.1667, 0.4787], ["C", 0.3333, 0.5, 0.4787], ["C", 0.5, 0.8333, 0.4787], ["C", 0.5, 0.3333, 0.4787], ["C", 0.6667, 0.6667, 0.4787], ["C", 0.8333, 0.0, 0.4787], ["C", 0.6667, 0.1667, 0.4787], ["C", 0.8333, 0.5, 0.4787], ["C", 0.0, 0.8333, 0.4787], ["C", 0.0, 0.3333, 0.4787], ["Si", 0.1667, 0.6667, 0.4371], ["Si", 0.3333, 0.0, 0.4371], ["Si", 0.1667, 0.1667, 0.4371], ["Si", 0.3333, 0.5, 0.4371], ["Si", 0.5, 0.8333, 0.4371], ["Si", 0.5, 0.3333, 0.4371], ["Si", 0.6667, 0.6667, 0.4371], ["Si", 0.8333, 0.0, 0.4371], ["Si", 0.6667, 0.1667, 0.4371], ["Si", 0.8333, 0.5, 0.4371], ["Si", 0.0, 0.8333, 0.4371], ["Si", 0.0, 0.3333, 0.4371], ["C", 1.0, 0.5, 0.4234], ["C", 0.1667, 0.8333, 0.4234], ["C", 0.0, 0.0, 0.4234], ["C", 0.1667, 0.3333, 0.4234], ["C", 0.3333, 0.6667, 0.4234], ["C", 0.3333, 0.1667, 0.4234], ["C", 0.5, 0.5, 0.4234], ["C", 0.6667, 0.8333, 0.4234], ["C", 0.5, 1.0, 0.4234], ["C", 0.6667, 0.3333, 0.4234], ["C", 0.8333, 0.6667, 0.4234], ["C", 0.8333, 0.1667, 0.4234], ["Si", 1.0, 0.5, 0.3817], ["Si", 0.1667, 0.8333, 0.3817], ["Si", 0.0, 0.0, 0.3817], ["Si", 0.1667, 0.3333, 0.3817], ["Si", 0.3333, 0.6667, 0.3817], ["Si", 0.3333, 0.1667, 0.3817], ["Si", 0.5, 0.5, 0.3817], ["Si", 0.6667, 0.8333, 0.3817], ["Si", 0.5, 1.0, 0.3817], ["Si", 0.6667, 0.3333, 0.3817], ["Si", 0.8333, 0.6667, 0.3817], ["Si", 0.8333, 0.1667, 0.3817], ["C", 0.1667, 0.6667, 0.3678], ["C", 0.3333, 0.0, 0.3678], ["C", 0.1667, 0.1667, 0.3678], ["C", 0.3333, 0.5, 0.3678], ["C", 0.5, 0.8333, 0.3678], ["C", 0.5, 0.3333, 0.3678], ["C", 0.6667, 0.6667, 0.3678], ["C", 0.8333, 0.0, 0.3678], ["C", 0.6667, 0.1667, 0.3678], ["C", 0.8333, 0.5, 0.3678], ["C", 0.0, 0.8333, 0.3678], ["C", 0.0, 0.3333, 0.3678], ["H", 0.1667, 0.6667, 0.3442], ["H", 0.3333, 0.0, 0.3442], ["H", 0.1667, 0.1667, 0.3442], ["H", 0.3333, 0.5, 0.3442], ["H", 0.5, 0.8333, 0.3442], ["H", 0.5, 0.3333, 0.3442], ["H", 0.6667, 0.6667, 0.3442], ["H", 0.8333, 0.0, 0.3442], ["H", 0.6667, 0.1667, 0.3442], ["H", 0.8333, 0.5, 0.3442], ["H", 0.0, 0.8333, 0.3442], ["H", 0.0, 0.3333, 0.3442], ["Si", 0.0031, 0.5037, 0.0014], ["Si", 0.1656, 0.8345, 0.9987], ["Si", 0.9991, 0.0009, 0.9991], ["Si", 0.166, 0.3338, 0.0008], ["Si", 0.3333, 0.671, 0.9997], ["Si", 0.3369, 0.1743, 0.9995], ["Si", 0.5021, 0.5068, 0.0003], ["Si", 0.6657, 0.8418, 0.0003], ["Si", 0.4945, 0.9977, 0.9998], ["Si", 0.665, 0.3343, 0.9988], ["Si", 0.8319, 0.6726, 0.9999], ["Si", 0.8366, 0.1705, 0.0], ["C", 0.1677, 0.6705, 0.0142], ["C", 0.3312, 0.0031, 0.0131], ["C", 0.1673, 0.1678, 0.0137], ["C", 0.3333, 0.5031, 0.0131], ["C", 0.4977, 0.8353, 0.0146], ["C", 0.5029, 0.3391, 0.0139], ["C", 0.6665, 0.673, 0.014], ["C", 0.8351, 0.0046, 0.0139], ["C", 0.6658, 0.1671, 0.0123], ["C", 0.8324, 0.5021, 0.0127], ["C", 0.0008, 0.8354, 0.0135], ["C", 0.0003, 0.3357, 0.0147], ["Si", 0.1671, 0.6678, 0.0555], ["Si", 0.3324, 0.0003, 0.055], ["Si", 0.1667, 0.1664, 0.0552], ["Si", 0.3335, 0.5007, 0.0552], ["Si", 0.4994, 0.8335, 0.0556], ["Si", 0.5006, 0.3343, 0.0554], ["Si", 0.6666, 0.6679, 0.0554], ["Si", 0.8338, 0.0009, 0.0554], ["Si", 0.6664, 0.1666, 0.0549], ["Si", 0.8328, 0.5002, 0.055], ["Si", 0.0005, 0.8338, 0.0551], ["Si", 0.9999, 0.3333, 0.0558], ["C", 0.1667, 0.5, 0.0692], ["C", 0.3333, 0.8333, 0.0692], ["C", 0.1667, 1.0, 0.0692], ["C", 0.3333, 0.3333, 0.0692], ["C", 0.5, 0.6667, 0.0692], ["C", 0.5, 0.1667, 0.0692], ["C", 0.6667, 0.5, 0.0692], ["C", 0.8333, 0.8333, 0.0692], ["C", 0.6667, 1.0, 0.0692], ["C", 0.8333, 0.3333, 0.0692], ["C", 0.0, 0.6667, 0.0692], ["C", 0.0, 0.1667, 0.0692], ["Si", 0.1667, 0.5, 0.1109], ["Si", 0.3333, 0.8333, 0.1109], ["Si", 0.1667, 1.0, 0.1109], ["Si", 0.3333, 0.3333, 0.1109], ["Si", 0.5, 0.6667, 0.1109], ["Si", 0.5, 0.1667, 0.1109], ["Si", 0.6667, 0.5, 0.1109], ["Si", 0.8333, 0.8333, 0.1109], ["Si", 0.6667, 1.0, 0.1109], ["Si", 0.8333, 0.3333, 0.1109], ["Si", 0.0, 0.6667, 0.1109], ["Si", 0.0, 0.1667, 0.1109], ["C", 0.1667, 0.6667, 0.1248], ["C", 0.3333, 0.0, 0.1248], ["C", 0.1667, 0.1667, 0.1248], ["C", 0.3333, 0.5, 0.1248], ["C", 0.5, 0.8333, 0.1248], ["C", 0.5, 0.3333, 0.1248], ["C", 0.6667, 0.6667, 0.1248], ["C", 0.8333, 0.0, 0.1248], ["C", 0.6667, 0.1667, 0.1248], ["C", 0.8333, 0.5, 0.1248], ["C", 0.0, 0.8333, 0.1248], ["C", 0.0, 0.3333, 0.1248], ["Si", 0.1667, 0.6667, 0.1664], ["Si", 0.3333, 0.0, 0.1664], ["Si", 0.1667, 0.1667, 0.1664], ["Si", 0.3333, 0.5, 0.1664], ["Si", 0.5, 0.8333, 0.1664], ["Si", 0.5, 0.3333, 0.1664], ["Si", 0.6667, 0.6667, 0.1664], ["Si", 0.8333, 0.0, 0.1664], ["Si", 0.6667, 0.1667, 0.1664], ["Si", 0.8333, 0.5, 0.1664], ["Si", 0.0, 0.8333, 0.1664], ["Si", 0.0, 0.3333, 0.1664], ["C", 1.0, 0.5, 0.1801], ["C", 0.1667, 0.8333, 0.1801], ["C", 0.0, 0.0, 0.1801], ["C", 0.1667, 0.3333, 0.1801], ["C", 0.3333, 0.6667, 0.1801], ["C", 0.3333, 0.1667, 0.1801], ["C", 0.5, 0.5, 0.1801], ["C", 0.6667, 0.8333, 0.1801], ["C", 0.5, 1.0, 0.1801], ["C", 0.6667, 0.3333, 0.1801], ["C", 0.8333, 0.6667, 0.1801], ["C", 0.8333, 0.1667, 0.1801], ["Si", 1.0, 0.5, 0.2218], ["Si", 0.1667, 0.8333, 0.2218], ["Si", 0.0, 0.0, 0.2218], ["Si", 0.1667, 0.3333, 0.2218], ["Si", 0.3333, 0.6667, 0.2218], ["Si", 0.3333, 0.1667, 0.2218], ["Si", 0.5, 0.5, 0.2218], ["Si", 0.6667, 0.8333, 0.2218], ["Si", 0.5, 1.0, 0.2218], ["Si", 0.6667, 0.3333, 0.2218], ["Si", 0.8333, 0.6667, 0.2218], ["Si", 0.8333, 0.1667, 0.2218], ["C", 0.1667, 0.6667, 0.2357], ["C", 0.3333, 0.0, 0.2357], ["C", 0.1667, 0.1667, 0.2357], ["C", 0.3333, 0.5, 0.2357], ["C", 0.5, 0.8333, 0.2357], ["C", 0.5, 0.3333, 0.2357], ["C", 0.6667, 0.6667, 0.2357], ["C", 0.8333, 0.0, 0.2357], ["C", 0.6667, 0.1667, 0.2357], ["C", 0.8333, 0.5, 0.2357], ["C", 0.0, 0.8333, 0.2357], ["C", 0.0, 0.3333, 0.2357], ["H", 0.1667, 0.6667, 0.2592], ["H", 0.3333, 0.0, 0.2592], ["H", 0.1667, 0.1667, 0.2592], ["H", 0.3333, 0.5, 0.2592], ["H", 0.5, 0.8333, 0.2592], ["H", 0.5, 0.3333, 0.2592], ["H", 0.6667, 0.6667, 0.2592], ["H", 0.8333, 0.0, 0.2592], ["H", 0.6667, 0.1667, 0.2592], ["H", 0.8333, 0.5, 0.2592], ["H", 0.0, 0.8333, 0.2592], ["H", 0.0, 0.3333, 0.2592], ["O", 0.778, 0.9149, 0.7523], ["Ti", 0.4791, 0.5954, 0.7313], ["Ti", 0.5343, 0.389, 0.9399], ["Ti", 0.0413, 0.2244, 0.8202], ["La", 0.2529, 0.1964, 0.7509], ["La", 0.4746, 0.9412, 0.7365], ["O", 0.8005, 0.4775, 0.7929], ["La", 0.3987, 0.4326, 0.8681], ["O", 0.1663, 0.8204, 0.9622], ["O", 0.3628, 0.0701, 0.8251], ["O", 0.3128, 0.6113, 0.8538], ["Ti", 0.9245, 0.6343, 0.8178], ["Ti", 0.308, 0.8018, 0.9371], ["O", 0.66, 0.2242, 0.8201], ["O", 0.7826, 0.0105, 0.902], ["O", 0.8178, 0.172, 0.641], ["O", 0.174, 0.2602, 0.7936], ["O", 0.7911, 0.6929, 0.8131], ["O", 0.8408, 0.6621, 0.6391], ["O", 0.8491, 0.1869, 0.9629], ["Ti", 0.8118, 0.3531, 0.6605], ["O", 0.1519, 0.3266, 0.9651], ["O", 0.9425, 0.837, 0.8976], ["O", 0.5851, 0.411, 0.8415], ["O", 0.663, 0.8609, 0.9651], ["O", 0.3406, 0.9978, 0.9152], ["O", 0.5169, 0.0203, 0.6367], ["O", 0.4769, 0.8509, 0.9103], ["O", 0.502, 0.5748, 0.8063], ["O", 0.3602, 0.1617, 0.6403], ["La", 0.6836, 0.8575, 0.796], ["O", 0.1682, 0.8497, 0.6409], ["O", 0.9093, 0.3515, 0.7561], ["La", 0.0676, 0.4615, 0.8736], ["O", 0.8275, 0.6801, 0.9643], ["O", 0.9807, 0.4855, 0.6391], ["La", 0.7008, 0.7629, 0.9265], ["O", 0.1744, 0.6728, 0.9116], ["O", 0.4955, 0.5214, 0.6412], ["O", 0.9509, 0.8565, 0.696], ["O", 0.5646, 0.1949, 0.881], ["O", 0.346, 0.034, 0.7676], ["O", 0.3915, 0.828, 0.803], ["Ti", 0.9202, 0.9587, 0.725], ["O", 0.8901, 0.38, 0.9159], ["Ti", 0.4599, 0.7744, 0.8727], ["Ti", 0.4811, 0.1182, 0.6693], ["O", 0.152, 0.3109, 0.8522], ["O", 0.5443, 0.6688, 0.8837], ["Ti", 0.6181, 0.4966, 0.8063], ["O", 0.6332, 0.5695, 0.7279], ["O", 0.0211, 0.3929, 0.8129], ["O", 0.1696, 0.5275, 0.6861], ["O", 0.4574, 0.6248, 0.6926], ["O", 0.6767, 0.1977, 0.6855], ["O", 0.227, 0.8066, 0.7276], ["La", 0.1646, 0.1384, 0.9302], ["O", 0.4853, 0.946, 0.6861], ["O", 0.0666, 0.8116, 0.8413], ["Ti", 0.6677, 0.9998, 0.6668], ["O", 0.3531, 0.2005, 0.9638], ["O", 0.0141, 0.5019, 0.9652], ["Ti", 0.7051, 0.3172, 0.854], ["O", 0.6344, 0.1604, 0.7669], ["Ti", 0.0976, 0.7983, 0.7545], ["La", 0.7086, 0.696, 0.6733], ["Ti", 0.7922, 0.0485, 0.8644], ["La", 0.7493, 0.4257, 0.7362], ["Ti", 0.4949, 0.1603, 0.7915], ["O", 0.3949, 0.3184, 0.9109], ["O", 0.1033, 0.3271, 0.9111], ["La", 0.2773, 0.555, 0.7906], ["O", 0.3254, 0.6701, 0.6384], ["O", 0.1895, 0.3438, 0.6419], ["La", 0.1461, 0.1015, 0.6692], ["O", 0.5115, 0.5158, 0.9636], ["O", 0.3225, 0.4459, 0.7475], ["O", 0.8468, 0.1217, 0.8026], ["O", 0.5089, 0.3327, 0.7801], ["O", 0.373, 0.1275, 0.6983], ["O", 0.6521, 0.3264, 0.962], ["O", 0.3368, 0.8749, 0.8612], ["Ti", 0.3677, 0.0478, 0.8785], ["O", 0.1047, 0.7249, 0.7939], ["O", 0.8769, 0.5109, 0.8511], ["Ti", 0.275, 0.8739, 0.8218], ["Ti", 0.8376, 0.2876, 0.7904], ["O", 0.6193, 0.9106, 0.8487], ["La", 0.9371, 0.6205, 0.9286], ["Ti", 0.0055, 0.3463, 0.9424], ["O", 0.6594, 0.3296, 0.6384], ["Ti", 0.028, 0.9272, 0.8648], ["O", 0.4788, 0.7326, 0.7566], ["O", 0.6587, 0.8556, 0.6397], ["O", 0.9468, 0.6519, 0.739], ["O", 0.0534, 0.946, 0.7536], ["O", 0.0654, 0.1409, 0.7161], ["O", 0.8297, 0.2355, 0.8627], ["La", 0.6446, 0.1115, 0.9289], ["O", 0.9714, 0.9884, 0.638], ["O", 0.3311, 0.6836, 0.9636], ["O", 0.9966, 0.9975, 0.9636], ["O", 0.842, 0.4862, 0.6881], ["La", 0.0838, 0.6911, 0.6809], ["O", 0.7537, 0.9522, 0.6939], ["O", 0.6755, 0.5173, 0.9163], ["Ti", 0.3028, 0.5304, 0.6641], ["O", 0.9378, 0.0215, 0.8458], ["O", 0.4791, 0.9844, 0.9639], ["O", 0.2064, 0.0773, 0.8748]]}, "structure_after_r2scan": {"lattice_angstrom": [[9.228, 5.328, 0.0], [-9.228, 5.328, 0.0], [0.0, 0.0, 45.41]], "sites_fractional": [["Si", 0.9979, 0.4976, 0.6025], ["Si", 0.1655, 0.8341, 0.6055], ["Si", 0.9932, 0.9946, 0.6037], ["Si", 0.1714, 0.333, 0.6048], ["Si", 0.3301, 0.6667, 0.6029], ["Si", 0.3358, 0.164, 0.6047], ["Si", 0.5005, 0.5043, 0.6047], ["Si", 0.6634, 0.8369, 0.6024], ["Si", 0.4991, 0.0031, 0.6008], ["Si", 0.6657, 0.336, 0.6015], ["Si", 0.8354, 0.666, 0.6035], ["Si", 0.8312, 0.1666, 0.6033], ["C", 0.1641, 0.6666, 0.5902], ["C", 0.3311, 0.999, 0.5893], ["C", 0.1664, 0.1639, 0.5915], ["C", 0.333, 0.5009, 0.5898], ["C", 0.4964, 0.8333, 0.5891], ["C", 0.4978, 0.335, 0.5904], ["C", 0.6676, 0.6697, 0.5904], ["C", 0.8309, 0.0014, 0.5894], ["C", 0.6679, 0.1696, 0.5885], ["C", 0.8333, 0.4998, 0.5886], ["C", 0.0002, 0.8332, 0.5898], ["C", 0.0018, 0.3311, 0.5907], ["Si", 0.166, 0.6669, 0.5483], ["Si", 0.3321, 0.9996, 0.548], ["Si", 0.1669, 0.166, 0.5489], ["Si", 0.3331, 0.4999, 0.5482], ["Si", 0.499, 0.8327, 0.5476], ["Si", 0.4991, 0.3335, 0.5484], ["Si", 0.6668, 0.6672, 0.5484], ["Si", 0.833, 0.0004, 0.5479], ["Si", 0.6674, 0.1674, 0.5474], ["Si", 0.8335, 0.5002, 0.5476], ["Si", 0.0004, 0.8333, 0.5484], ["Si", 0.0005, 0.3325, 0.5484], ["C", 0.1667, 0.5, 0.5343], ["C", 0.3333, 0.8333, 0.5343], ["C", 0.1667, 1.0, 0.5343], ["C", 0.3333, 0.3333, 0.5343], ["C", 0.5, 0.6667, 0.5343], ["C", 0.5, 0.1667, 0.5343], ["C", 0.6667, 0.5, 0.5343], ["C", 0.8333, 0.8333, 0.5343], ["C", 0.6667, 1.0, 0.5343], ["C", 0.8333, 0.3333, 0.5343], ["C", 0.0, 0.6667, 0.5343], ["C", 0.0, 0.1667, 0.5343], ["Si", 0.1667, 0.5, 0.4926], ["Si", 0.3333, 0.8333, 0.4926], ["Si", 0.1667, 1.0, 0.4926], ["Si", 0.3333, 0.3333, 0.4926], ["Si", 0.5, 0.6667, 0.4926], ["Si", 0.5, 0.1667, 0.4926], ["Si", 0.6667, 0.5, 0.4926], ["Si", 0.8333, 0.8333, 0.4926], ["Si", 0.6667, 1.0, 0.4926], ["Si", 0.8333, 0.3333, 0.4926], ["Si", 0.0, 0.6667, 0.4926], ["Si", 0.0, 0.1667, 0.4926], ["C", 0.1667, 0.6667, 0.4787], ["C", 0.3333, 0.0, 0.4787], ["C", 0.1667, 0.1667, 0.4787], ["C", 0.3333, 0.5, 0.4787], ["C", 0.5, 0.8333, 0.4787], ["C", 0.5, 0.3333, 0.4787], ["C", 0.6667, 0.6667, 0.4787], ["C", 0.8333, 0.0, 0.4787], ["C", 0.6667, 0.1667, 0.4787], ["C", 0.8333, 0.5, 0.4787], ["C", 0.0, 0.8333, 0.4787], ["C", 0.0, 0.3333, 0.4787], ["Si", 0.1667, 0.6667, 0.4371], ["Si", 0.3333, 0.0, 0.4371], ["Si", 0.1667, 0.1667, 0.4371], ["Si", 0.3333, 0.5, 0.4371], ["Si", 0.5, 0.8333, 0.4371], ["Si", 0.5, 0.3333, 0.4371], ["Si", 0.6667, 0.6667, 0.4371], ["Si", 0.8333, 0.0, 0.4371], ["Si", 0.6667, 0.1667, 0.4371], ["Si", 0.8333, 0.5, 0.4371], ["Si", 0.0, 0.8333, 0.4371], ["Si", 0.0, 0.3333, 0.4371], ["C", 1.0, 0.5, 0.4234], ["C", 0.1667, 0.8333, 0.4234], ["C", 0.0, 0.0, 0.4234], ["C", 0.1667, 0.3333, 0.4234], ["C", 0.3333, 0.6667, 0.4234], ["C", 0.3333, 0.1667, 0.4234], ["C", 0.5, 0.5, 0.4234], ["C", 0.6667, 0.8333, 0.4234], ["C", 0.5, 1.0, 0.4234], ["C", 0.6667, 0.3333, 0.4234], ["C", 0.8333, 0.6667, 0.4234], ["C", 0.8333, 0.1667, 0.4234], ["Si", 1.0, 0.5, 0.3817], ["Si", 0.1667, 0.8333, 0.3817], ["Si", 0.0, 0.0, 0.3817], ["Si", 0.1667, 0.3333, 0.3817], ["Si", 0.3333, 0.6667, 0.3817], ["Si", 0.3333, 0.1667, 0.3817], ["Si", 0.5, 0.5, 0.3817], ["Si", 0.6667, 0.8333, 0.3817], ["Si", 0.5, 1.0, 0.3817], ["Si", 0.6667, 0.3333, 0.3817], ["Si", 0.8333, 0.6667, 0.3817], ["Si", 0.8333, 0.1667, 0.3817], ["C", 0.1667, 0.6667, 0.3678], ["C", 0.3333, 0.0, 0.3678], ["C", 0.1667, 0.1667, 0.3678], ["C", 0.3333, 0.5, 0.3678], ["C", 0.5, 0.8333, 0.3678], ["C", 0.5, 0.3333, 0.3678], ["C", 0.6667, 0.6667, 0.3678], ["C", 0.8333, 0.0, 0.3678], ["C", 0.6667, 0.1667, 0.3678], ["C", 0.8333, 0.5, 0.3678], ["C", 0.0, 0.8333, 0.3678], ["C", 0.0, 0.3333, 0.3678], ["H", 0.1667, 0.6667, 0.3442], ["H", 0.3333, 0.0, 0.3442], ["H", 0.1667, 0.1667, 0.3442], ["H", 0.3333, 0.5, 0.3442], ["H", 0.5, 0.8333, 0.3442], ["H", 0.5, 0.3333, 0.3442], ["H", 0.6667, 0.6667, 0.3442], ["H", 0.8333, 0.0, 0.3442], ["H", 0.6667, 0.1667, 0.3442], ["H", 0.8333, 0.5, 0.3442], ["H", 0.0, 0.8333, 0.3442], ["H", 0.0, 0.3333, 0.3442], ["Si", 0.0029, 0.498, 0.0015], ["Si", 0.1667, 0.8297, 0.9986], ["Si", 0.9999, 0.9975, 0.9992], ["Si", 0.167, 0.3303, 0.0011], ["Si", 0.3339, 0.666, 0.0005], ["Si", 0.336, 0.1693, 0.9997], ["Si", 0.5027, 0.5023, 0.0002], ["Si", 0.6663, 0.8382, 0.0004], ["Si", 0.4951, 0.9936, 0.0001], ["Si", 0.6654, 0.3295, 0.9992], ["Si", 0.8339, 0.668, 0.9998], ["Si", 0.8359, 0.1656, 0.0012], ["C", 0.1675, 0.6659, 0.0142], ["C", 0.3315, 0.9992, 0.013], ["C", 0.1675, 0.1644, 0.0138], ["C", 0.3346, 0.4991, 0.0134], ["C", 0.4984, 0.8315, 0.0148], ["C", 0.5028, 0.335, 0.0138], ["C", 0.6676, 0.6694, 0.0135], ["C", 0.8355, 0.0005, 0.0142], ["C", 0.6657, 0.1633, 0.0129], ["C", 0.8331, 0.4981, 0.0128], ["C", 0.0018, 0.8319, 0.0132], ["C", 0.0007, 0.3317, 0.015], ["Si", 0.1669, 0.667, 0.0555], ["Si", 0.3323, 0.9995, 0.0549], ["Si", 0.1667, 0.1658, 0.0553], ["Si", 0.3338, 0.5, 0.0553], ["Si", 0.4995, 0.8329, 0.0557], ["Si", 0.5006, 0.3337, 0.0553], ["Si", 0.6668, 0.6673, 0.0552], ["Si", 0.8339, 0.0001, 0.0555], ["Si", 0.6662, 0.1659, 0.0551], ["Si", 0.8329, 0.4995, 0.055], ["Si", 0.0008, 0.8332, 0.055], ["Si", 0.0, 0.3327, 0.056], ["C", 0.1667, 0.5, 0.0692], ["C", 0.3333, 0.8333, 0.0692], ["C", 0.1667, 1.0, 0.0692], ["C", 0.3333, 0.3333, 0.0692], ["C", 0.5, 0.6667, 0.0692], ["C", 0.5, 0.1667, 0.0692], ["C", 0.6667, 0.5, 0.0692], ["C", 0.8333, 0.8333, 0.0692], ["C", 0.6667, 1.0, 0.0692], ["C", 0.8333, 0.3333, 0.0692], ["C", 0.0, 0.6667, 0.0692], ["C", 0.0, 0.1667, 0.0692], ["Si", 0.1667, 0.5, 0.1109], ["Si", 0.3333, 0.8333, 0.1109], ["Si", 0.1667, 1.0, 0.1109], ["Si", 0.3333, 0.3333, 0.1109], ["Si", 0.5, 0.6667, 0.1109], ["Si", 0.5, 0.1667, 0.1109], ["Si", 0.6667, 0.5, 0.1109], ["Si", 0.8333, 0.8333, 0.1109], ["Si", 0.6667, 1.0, 0.1109], ["Si", 0.8333, 0.3333, 0.1109], ["Si", 0.0, 0.6667, 0.1109], ["Si", 0.0, 0.1667, 0.1109], ["C", 0.1667, 0.6667, 0.1248], ["C", 0.3333, 0.0, 0.1248], ["C", 0.1667, 0.1667, 0.1248], ["C", 0.3333, 0.5, 0.1248], ["C", 0.5, 0.8333, 0.1248], ["C", 0.5, 0.3333, 0.1248], ["C", 0.6667, 0.6667, 0.1248], ["C", 0.8333, 0.0, 0.1248], ["C", 0.6667, 0.1667, 0.1248], ["C", 0.8333, 0.5, 0.1248], ["C", 0.0, 0.8333, 0.1248], ["C", 0.0, 0.3333, 0.1248], ["Si", 0.1667, 0.6667, 0.1664], ["Si", 0.3333, 0.0, 0.1664], ["Si", 0.1667, 0.1667, 0.1664], ["Si", 0.3333, 0.5, 0.1664], ["Si", 0.5, 0.8333, 0.1664], ["Si", 0.5, 0.3333, 0.1664], ["Si", 0.6667, 0.6667, 0.1664], ["Si", 0.8333, 0.0, 0.1664], ["Si", 0.6667, 0.1667, 0.1664], ["Si", 0.8333, 0.5, 0.1664], ["Si", 0.0, 0.8333, 0.1664], ["Si", 0.0, 0.3333, 0.1664], ["C", 1.0, 0.5, 0.1801], ["C", 0.1667, 0.8333, 0.1801], ["C", 0.0, 0.0, 0.1801], ["C", 0.1667, 0.3333, 0.1801], ["C", 0.3333, 0.6667, 0.1801], ["C", 0.3333, 0.1667, 0.1801], ["C", 0.5, 0.5, 0.1801], ["C", 0.6667, 0.8333, 0.1801], ["C", 0.5, 1.0, 0.1801], ["C", 0.6667, 0.3333, 0.1801], ["C", 0.8333, 0.6667, 0.1801], ["C", 0.8333, 0.1667, 0.1801], ["Si", 1.0, 0.5, 0.2218], ["Si", 0.1667, 0.8333, 0.2218], ["Si", 0.0, 0.0, 0.2218], ["Si", 0.1667, 0.3333, 0.2218], ["Si", 0.3333, 0.6667, 0.2218], ["Si", 0.3333, 0.1667, 0.2218], ["Si", 0.5, 0.5, 0.2218], ["Si", 0.6667, 0.8333, 0.2218], ["Si", 0.5, 1.0, 0.2218], ["Si", 0.6667, 0.3333, 0.2218], ["Si", 0.8333, 0.6667, 0.2218], ["Si", 0.8333, 0.1667, 0.2218], ["C", 0.1667, 0.6667, 0.2357], ["C", 0.3333, 0.0, 0.2357], ["C", 0.1667, 0.1667, 0.2357], ["C", 0.3333, 0.5, 0.2357], ["C", 0.5, 0.8333, 0.2357], ["C", 0.5, 0.3333, 0.2357], ["C", 0.6667, 0.6667, 0.2357], ["C", 0.8333, 0.0, 0.2357], ["C", 0.6667, 0.1667, 0.2357], ["C", 0.8333, 0.5, 0.2357], ["C", 0.0, 0.8333, 0.2357], ["C", 0.0, 0.3333, 0.2357], ["H", 0.1667, 0.6667, 0.2592], ["H", 0.3333, 0.0, 0.2592], ["H", 0.1667, 0.1667, 0.2592], ["H", 0.3333, 0.5, 0.2592], ["H", 0.5, 0.8333, 0.2592], ["H", 0.5, 0.3333, 0.2592], ["H", 0.6667, 0.6667, 0.2592], ["H", 0.8333, 0.0, 0.2592], ["H", 0.6667, 0.1667, 0.2592], ["H", 0.8333, 0.5, 0.2592], ["H", 0.0, 0.8333, 0.2592], ["H", 0.0, 0.3333, 0.2592], ["O", 0.7909, 0.8707, 0.7533], ["Ti", 0.4995, 0.5592, 0.731], ["Ti", 0.5301, 0.3709, 0.9407], ["Ti", 0.0755, 0.1964, 0.8219], ["La", 0.2892, 0.1684, 0.7517], ["La", 0.5199, 0.9066, 0.7326], ["O", 0.8254, 0.4494, 0.7911], ["La", 0.4392, 0.4213, 0.8675], ["O", 0.171, 0.8126, 0.9619], ["O", 0.3907, 0.0259, 0.8213], ["O", 0.3339, 0.5787, 0.8602], ["Ti", 0.9436, 0.5999, 0.8167], ["Ti", 0.3058, 0.7832, 0.9376], ["O", 0.6916, 0.1921, 0.8185], ["O", 0.7934, 0.9855, 0.9032], ["O", 0.8152, 0.1675, 0.6409], ["O", 0.2115, 0.2435, 0.7949], ["O", 0.8057, 0.6566, 0.8125], ["O", 0.8366, 0.6567, 0.6389], ["O", 0.8461, 0.1764, 0.9641], ["Ti", 0.8127, 0.3417, 0.6595], ["O", 0.1546, 0.3219, 0.9653], ["O", 0.9602, 0.8119, 0.8974], ["O", 0.6081, 0.3769, 0.8393], ["O", 0.6654, 0.8576, 0.965], ["O", 0.3639, 0.9751, 0.9141], ["O", 0.5107, 0.019, 0.6364], ["O", 0.4859, 0.8145, 0.9118], ["O", 0.5158, 0.534, 0.8055], ["O", 0.3461, 0.1536, 0.6413], ["La", 0.685, 0.8106, 0.7983], ["O", 0.1692, 0.8351, 0.6413], ["O", 0.9578, 0.3349, 0.7576], ["La", 0.0877, 0.432, 0.875], ["O", 0.8323, 0.6703, 0.9639], ["O", 0.9824, 0.4795, 0.6387], ["La", 0.7061, 0.7455, 0.9289], ["O", 0.1737, 0.6525, 0.9125], ["O", 0.4987, 0.5204, 0.6404], ["O", 0.9565, 0.8526, 0.6977], ["O", 0.5835, 0.1665, 0.8793], ["O", 0.3897, 0.0001, 0.7637], ["O", 0.412, 0.7722, 0.8056], ["Ti", 0.9578, 0.924, 0.7339], ["O", 0.893, 0.3605, 0.9151], ["Ti", 0.4826, 0.7502, 0.8743], ["Ti", 0.4565, 0.1018, 0.6709], ["O", 0.1795, 0.2792, 0.8545], ["O", 0.5875, 0.6616, 0.8815], ["Ti", 0.6368, 0.4621, 0.8042], ["O", 0.6469, 0.5248, 0.7322], ["O", 0.0472, 0.358, 0.8146], ["O", 0.1979, 0.5032, 0.6875], ["O", 0.4839, 0.6077, 0.693], ["O", 0.6566, 0.1858, 0.6841], ["O", 0.2607, 0.7584, 0.7287], ["La", 0.1637, 0.1184, 0.9288], ["O", 0.4525, 0.9328, 0.6849], ["O", 0.0865, 0.7771, 0.8391], ["Ti", 0.6476, 0.9976, 0.6639], ["O", 0.3501, 0.1908, 0.9638], ["O", 0.0101, 0.4872, 0.9653], ["Ti", 0.729, 0.2834, 0.8527], ["O", 0.6764, 0.1268, 0.7654], ["Ti", 0.1368, 0.7616, 0.7548], ["La", 0.7318, 0.7244, 0.6717], ["Ti", 0.8133, 0.019, 0.8655], ["La", 0.7817, 0.3998, 0.7368], ["Ti", 0.5285, 0.1212, 0.789], ["O", 0.3957, 0.2948, 0.9103], ["O", 0.0881, 0.2852, 0.9123], ["La", 0.2727, 0.5067, 0.7851], ["O", 0.3222, 0.6607, 0.6396], ["O", 0.1943, 0.3383, 0.6413], ["La", 0.1347, 0.1059, 0.6729], ["O", 0.5135, 0.5067, 0.9633], ["O", 0.3348, 0.4082, 0.7444], ["O", 0.8838, 0.0879, 0.8013], ["O", 0.5364, 0.2918, 0.7785], ["O", 0.3514, 0.1241, 0.6993], ["O", 0.6529, 0.3174, 0.9624], ["O", 0.3557, 0.844, 0.8617], ["Ti", 0.3863, 0.0197, 0.8772], ["O", 0.1307, 0.6781, 0.7932], ["O", 0.897, 0.4789, 0.8497], ["Ti", 0.2987, 0.83, 0.8221], ["Ti", 0.8685, 0.2465, 0.7895], ["O", 0.6414, 0.8923, 0.8485], ["La", 0.9316, 0.5932, 0.928], ["Ti", 0.0027, 0.3272, 0.9435], ["O", 0.6692, 0.34, 0.6381], ["Ti", 0.0453, 0.8904, 0.8639], ["O", 0.4973, 0.6937, 0.7564], ["O", 0.6562, 0.8563, 0.6388], ["O", 0.9772, 0.6366, 0.738], ["O", 0.0975, 0.9162, 0.7579], ["O", 0.0766, 0.1118, 0.7239], ["O", 0.8528, 0.2067, 0.8624], ["La", 0.6479, 0.0811, 0.9295], ["O", 0.9706, 0.9833, 0.6392], ["O", 0.3314, 0.6709, 0.9644], ["O", 0.9989, 0.9939, 0.9636], ["O", 0.8762, 0.4624, 0.69], ["La", 0.1212, 0.6702, 0.6795], ["O", 0.7033, 0.9381, 0.6946], ["O", 0.6699, 0.495, 0.916], ["Ti", 0.329, 0.5213, 0.6624], ["O", 0.9585, 0.9903, 0.8471], ["O", 0.4809, 0.9762, 0.9643], ["O", 0.2235, 0.0407, 0.873]]}, "definitions": "The barrier for holes is the channel's valence edge less the insulator's, and that for electrons is the insulator's conduction edge less the channel's. By our own rule, the glass's valence edge passes over one filled level for every 20 anions, which in oxides usually puts it 0.2 to 0.7 eV under the highest, and with nitrogen can put it further. Its conduction edge passes over up to as many empty levels that are spread over fewer than ten atoms.", "run_times": ["r²SCAN and HSE06 on the channel's crystal (8 atoms): 8 s on 16 vCPUs (Intel Xeon).", "melt, quench and vibrations of the glass with PET-MAD, 6 runs (98 atoms): 758 to 932 s each on 4 vCPUs (Intel Xeon).", "r²SCAN relaxation of the glass in the DFT code, 6 runs (98 atoms): 260 to 879 s each on 16 vCPUs (AMD EPYC, Intel Xeon).", "levels of the glass in the DFT code, once with HSE06 and twice with dielectric-dependent PBE0, 6 runs (98 atoms): 252 to 942 s each on 16 vCPUs (AMD EPYC, Intel Xeon).", "melt and quench of the insulator on the channel with PET-MAD, 10 runs (278 atoms): 784 to 2,990 s each on 16 vCPUs (AMD EPYC, Intel Xeon).", "r²SCAN relaxation of the stack in the DFT code, 10 runs (374 atoms): 285 to 459 s each on 16 vCPUs (Intel Xeon)."]}